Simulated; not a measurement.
{"formula": "TlAg5Te4", "space_group": "Immm", "property": "electric field gradients and quadrupole couplings", "method": {"name": "r²SCAN+rVV10", "program": "dft", "known_error": "In our tests on 74 crystals, 83 quadrupole couplings of various elements lay typically 10% from the measured ones, and within 25% four times in five, though small ones can be far off."}, "notes": ["The gradients are for atoms at rest. Vzz is the tensor's principal value of largest size. A site's number counts its element's sites in the structure's order.", "Spin–orbit coupling is left out, which can move the gradients at and beside Tl and Te. In our tests it moved some heavy elements' by next to nothing, and Bi's in Bi₂Se₃ by over half.", "We haven't compared a gradient at Tl with measurement, so the known error doesn't cover it."], "caution": "Some of these results are doubtful; see the notes after them.", "values": {"sites": {"Tl": {"Vzz_1e21_V_per_m2": -2.02, "asymmetry": 0.68}, "Ag1": {"Vzz_1e21_V_per_m2": 9.42, "asymmetry": 0.34, "Vzz_axis": "along c"}, "Ag2": {"Vzz_1e21_V_per_m2": 3.58, "asymmetry": 0.48, "Vzz_axis": "along a"}, "Te1": {"Vzz_1e21_V_per_m2": -20.1, "asymmetry": 0.53}, "Te2": {"Vzz_1e21_V_per_m2": -25.3, "asymmetry": 0.29}}}, "structure": {"cell": {"a": 4.258, "b": 8.433, "c": 15.204}, "sites": [["Tl", "2a", 0, 0, 0], ["Ag", "2d", 0.5, 0, 0.5], ["Ag", "8l", 0, 0.277, 0.3176], ["Te", "4h", 0, 0.2106, 0.5], ["Te", "4i", 0, 0, 0.2175]], "relaxed_in": "r²SCAN+rVV10", "starting_structure": "a calculated one from the Alexandria database"}, "ground_state": {"method": "r²SCAN+rVV10", "program": "dft", "energy_above_hull_meV_per_atom": 81, "magnetic_order": "none"}, "notes_on_the_results": {"notes": ["By Löwdin's projections, Ag1's d orbitals hold 9.80 electrons, and dxy + dx²−y² − (dxz + dyz)/2 − dz² is −0.15, with z along the axis of Vzz; Ag2's d orbitals hold 9.89 electrons, and dxy + dx²−y² − (dxz + dyz)/2 − dz² is 0.00, with z along the axis of Vzz. These counts move charge from anions to cations, so they compare only between sites with like neighbours, and to about 0.03 electron. A positive imbalance makes Vzz more positive, but uneven p orbitals, which aren't counted, often outweigh it.", "At Tl, Te1 and Te2, a coarser mesh of k-points may change the gradient by up to a quarter, or by 0.04 × 10²¹ V/m² where it is small."]}, "run_times": {"this_property": ["r²SCAN+rVV10 single point with electric field gradients, 2 runs (10 atoms): 27 s (960 k-points) and 45 s (1,568 k-points) on 16 vCPUs (Intel Xeon).", "r²SCAN+rVV10 single point (10 atoms, 384 k-points): 31 s on 16 vCPUs (Intel Xeon).", "Together these used 27 vCPU-minutes."]}}